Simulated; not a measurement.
{"formula": "Sc4GeSbTe2", "space_group": "P2/m", "property": "optical response and colour of a metal", "method": {"name": "r²SCAN", "program": "dft", "known_error": "In our tests on 21 metals, its reflectance near 633 nm missed the measured one by 4 percentage points in the median, but by 19 to 28 in copper, TiN and AuAl₂, and in an earlier test by 38 in VN."}, "notes": ["The spectrum is that of independent particles, without local fields or spin–orbit coupling. The free electrons' damping isn't calculated, but taken as 0.1 eV. The transitions between bands are smeared by 0.1 eV, and their lifetimes, which would smooth peaks and dips, are left out.", "A reflectance is a flat surface's at normal incidence, and the colour is that of its mirror reflection in daylight. They and ε are means over polarisations. The film is free-standing and has that mean ε, and the sunlight is AM1.5G. The sphere is far smaller than the wavelength, and a value for a range is a mean over photon energy. The dip is the lowest clear local minimum from 390 to 750 nm, and its place is only rough.", "The lowest plasmon is taken as the first energy at which ε₁ rises through zero with an ε₂ under 2, or under 5 if that zero is sharp. The strongest peak of energy loss can lie far higher."], "structure": {"cell": {"a": 7.105, "b": 4.087, "c": 7.146, "beta": 109.22}, "sites": [["Sc", "2m", 0.2415, 0, 0.7719], ["Sc", "2n", 0.2274, 0.5, 0.2216], ["Ge", "1a", 0, 0, 0], ["Sb", "1e", 0.5, 0.5, 0], ["Te", "1f", 0, 0.5, 0.5], ["Te", "1g", 0.5, 0, 0.5]], "relaxed_in": "r²SCAN", "starting_structure": "a calculated one from the Alexandria database"}, "values": {"unscreened_plasma_energy_of_free_electrons_eV": 3.24, "least_unscreened_plasma_energy_over_polarisations_eV": 3.06, "polarisation_of_plasmon_and_onset": "none, as they are those of the mean ε", "lowest_plasmon_eV": 0.74, "interband_onset_eV": null, "width_of_clear_window_above_plasmon_eV": 0.0, "reflectance_percent": {"450 nm": 37, "550 nm": 39, "633 nm": 43, "650 nm": 43}, "permittivity_at_633_nm": {"ε1": 6.6, "ε2": 14}, "dip_in_reflectance": {"wavelength_nm": 480, "reflectance_percent": 36}, "interband_ε2": {"0.5 eV": 1.1, "0.75 eV": 2.0, "1 eV": 6.3, "1.25 eV": 10, "1.5 eV": 12, "2 eV": 14, "3 eV": 11, "5 eV": 7.5}, "colour_CIELAB": {"L*": 69, "a*": 3, "b*": 4, "C*": 5}, "sunlight_absorbed_by_an_opaque_piece_percent": 60, "daylight_through_a_10_nm_film_percent": 36, "width_of_hyperbolic_range_eV": 0.0, "absorption_of_a_small_sphere_in_water_um2_per_um3": {"400 to 700 nm": 14, "700 to 1350 nm": 4.7}, "mean_interband_ε2_from_800_to_2500_nm": 6.5}, "ground_state": {"method": "r²SCAN", "program": "dft", "energy_above_hull_meV_per_atom": 15, "magnetic_order": "none"}, "notes_on_the_results": {"notes": ["The free electrons' plasma energy is 3.24 eV (3.4 along b, 3.3 nearly perpendicular to the bc plane and 3.1 at 7° from c). With the transitions between bands, the lowest plasmon lies at 0.74 eV, where the mean ε₁ rises through zero and ε₂, with the free electrons' part, is 4.5. With such a loss a zero counts only if its width is under a fifth of its energy, and this one's width is 0.15 eV, which depends on the assumed damping.", "Up to 8 eV, the mean ε₂ of the transitions between bands has local peaks of 15 at 1.8 eV and 11 at 3.2 eV. It is already over 1 at 0.3 eV, the lowest energy that is looked at, so no onset is given. It is over 1 at the plasmon, so no clear window, in which it would stay under 1, opens there.", "At 633 nm, depending on the polarisation, the reflectance runs from 41 to 45%, a contrast of 4 points.", "Between 0.5 and 5 eV, a small sphere of it in water absorbs with its most prominent peak at 0.69 eV, where its cross-section for each volume is 14 μm² per μm³ and ε is −3.6 + 5.0i for the polarisation that absorbs most. By 5 eV that cross-section has risen further, to 62. The sphere's plasmon needs ε₁ near −3.5 and a small ε₂.", "From 5.04 eV to 6.06 eV, ε₁ is negative for one polarisation and positive for another, and that is the widest of several such stretches. But to count as hyperbolic it has to be larger in size than ε₂ in both, and no such range is 0.05 eV wide. Within that stretch it comes nearest at 5.64 eV, where ε is −1.0 + 6.6i along b and 0.90 + 6.9i perpendicular to the ab plane."]}, "run_times": {"this_property": ["r²SCAN single point with independent-particle optics (8 atoms, 324 k-points, 129 bands, k·p interpolation between the k-points): 3.1 min on 4 vCPUs (AMD EPYC)."]}}